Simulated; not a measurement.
{"formula": "Ag6Au2Se3S", "space_group": "C2", "property": "Bader charges", "method": {"name": "r²SCAN, with Bader's analysis of the density", "program": "our DFT code", "known_error": "In our tests on over 100 crystals, our DFT code's and VASP's mean charges of an element differed by 0.01 e in the median, and by about 0.3 e at most, in perchlorates, where our DFT code's match a calculation with all the electrons."}, "notes": ["Sites are numbered by element in the order of the structure's list, and are given only where an element's atoms differ by 0.05 e or more.", "A Bader charge is not an oxidation state: in a salt it's usually smaller, and in an alloy it also counts how the atoms share the space.", "Our own script averages the atoms' charges, and gives any maximum of the density on a bond between two like atoms of a non-metal or metalloid to those atoms.", "The values leave out spin–orbit coupling.", "The remaining notes are on the crystal's structure and ground state.", "r²SCAN puts Cu's and Ag's filled d levels too high, so such a compound's gap is typically 0.6 to 1.1 eV too narrow, and can close."], "caution": "The crystal's structure or ground state is in some doubt; see the notes after the results.", "structure": {"cell": {"a": 14.075, "b": 9.965, "c": 9.977, "beta": 134.9}, "sites": [["Ag", "2a", 0, 0.0056, 0], ["Ag", "2a", 0, 0.5, 0], ["Ag", "2b", 0, 0.2479, 0.5], ["Ag", "2b", 0, 0.7417, 0.5], ["Ag", "4c", 0.1289, 0.1195, 0.3822], ["Ag", "4c", 0.1297, 0.6216, 0.8708], ["Ag", "4c", 0.2485, 0.3627, 0.3698], ["Ag", "4c", 0.2478, 0.8713, 0.128], ["Au", "4c", 0.1234, 0.745, 0.2478], ["Au", "4c", 0.1263, 0.4953, 0.4998], ["Se", "4c", 0.0184, 0.3521, 0.7859], ["Se", "4c", 0.0187, 0.888, 0.7496], ["Se", "4c", 0.2339, 0.1004, 0.7538], ["S", "4c", 0.2353, 0.13, 0.2258]], "relaxed_in": "r²SCAN", "starting_structure": "a calculated one from the Materials Project"}, "values": {"mean_charges_e": {"Ag": 0.36, "Au": -0.07, "Se": -0.47, "S": -0.64}, "charges_of_unlike_sites_e": {"Ag1": 0.4, "Ag2": 0.35, "Ag3": 0.35, "Ag4": 0.37, "Ag5": 0.36, "Ag6": 0.37, "Ag7": 0.37, "Ag8": 0.36, "Au1": -0.09, "Au2": -0.04}, "mean_basin_volumes_Å3": {"Ag": 18.4, "Au": 21.6, "Se": 24.2, "S": 21.4}}, "ground_state": {"method": "r²SCAN", "program": "our DFT code", "energy_above_hull_meV_per_atom": 3, "magnetic_order": "none"}, "notes_on_the_results": {"notes": ["The remaining notes are on the crystal's structure and ground state.", "The ground state's band edges weren't searched for again with spin–orbit coupling, so its gap with that may be too wide."]}, "run_times": {"this_property": ["Our DFT code, r²SCAN single point with Bader charges (24 atoms, 105 k-points): 49 s on 16 vCPUs (AMD EPYC)."]}}